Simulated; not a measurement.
{"formula": "Sc8PtAl2", "space_group": "Immm", "property": "orbital make-up of the electronic states", "method": {"name": "r²SCAN, with Löwdin's projections of the states", "program": "our DFT code", "known_error": "In our tests on 61 crystals, our DFT code and VASP agreed within 0.05 eV on a centre and 1 point on a share nine times in ten, but another choice of orbitals often changes a share by 10 to 60% of itself, and typically moves a centre by 0.1 eV, or by 0.3 for an early metal's d and 0.7 for a metal's p."}, "notes": ["Our DFT code projects the states on free atoms' orbitals, made orthogonal by Löwdin's method, and our own script averages over energy, so counts and shares are approximate.", "A shell's centre is the mean energy of the middle 80% of its filled states, over all its element's atoms, and its marks are the means around their 10% and 90% points. Its count includes its share of the bonds, so a formally empty shell has one too.", "Energies are from the Fermi level, and states are counted down to −12 eV, or −17 for Sc 3d and Al 3p. A shell may have gaps between its marks, so its centre is a mean and needn't be a level. Weight in a distant band can pull a mark far out, and the centre too.", "Densities of states are of both spins, and are converged to about 5%, except beside narrow peaks and in dips. Those at the Fermi level are averaged over about 0.1 eV, so beside a steep edge they take in its tail.", "The rest of the states lies in shells that aren't named, such as most elements' outer s, or in no orbital, as between the atoms. Most metals' empty p shells aren't projected on, so their neighbours' counts and shares take in part of that weight.", "The d shell of Sc is wide enough to take in part of the neighbours' states, so its weight in the filled states and at the Fermi level can be too high.", "These states are calculated without spin–orbit coupling, which would split Pt 5d.", "The remaining notes are on the crystal's structure and ground state.", "r²SCAN can give a metal moments that are too large, or that the real one lacks, and can choose the wrong order."], "structure": {"cell": {"a": 4.918, "b": 6.607, "c": 14.651}, "sites": [["Sc", "4g", 0, 0.2566, 0], ["Sc", "4i", 0, 0, 0.186], ["Sc", "8l", 0, 0.2307, 0.3662], ["Pt", "2b", 0, 0.5, 0.5], ["Al", "4j", 0.5, 0, 0.3146]], "relaxed_in": "r²SCAN", "starting_structure": "a calculated one from the Alexandria database"}, "values": {"filled_shells": {"Sc 3d": {"electrons_per_atom": 1.9, "centre_eV": -1.35, "lower_mark_eV": -4.0, "upper_mark_eV": -0.2}, "Pt 5d": {"electrons_per_atom": 8.9, "centre_eV": -4.21, "lower_mark_eV": -4.4, "upper_mark_eV": -3.7}, "Al 3p": {"electrons_per_atom": 2.9, "centre_eV": -1.91, "lower_mark_eV": -3.4, "upper_mark_eV": -0.8}}, "states_at_the_fermi_level_per_eV_per_atom": 0.63, "mean_states_per_eV_per_atom_in_ranges_from_the_fermi_level": {"−1.5 to 0 eV": 0.85, "−0.3 to 0 eV": 0.84, "0 to 0.3 eV": 0.7, "0 to 1.5 eV": 1.13}, "shares_at_the_fermi_level_percent": {"Sc 3d": 79, "Al 3p": 6, "Pt 5d": 1, "the rest": 14}, "states_at_the_fermi_level_per_eV_per_atom_of_its_element": {"Sc 3d": 0.68, "Pt 5d": 0.1, "Al 3p": 0.2}}, "ground_state": {"method": "r²SCAN", "program": "our DFT code", "energy_above_hull_meV_per_atom": 74, "magnetic_order": "antiferromagnetic"}, "notes_on_the_results": {"notes": ["Within 1.5 eV of the Fermi level the density of states, per eV and atom and averaged over about 0.1 eV, is highest (1.49) at +0.60 eV. Within 1.5 eV of the Fermi level it is lowest (0.60) at +0.05 eV.", "The remaining notes are on the crystal's structure and ground state.", "The crystal's relaxation began in space group C2/m with 11 atoms in the primitive cell, and ended within 0.03 Å of the higher symmetry of space group Immm."]}, "run_times": {"this_property": ["Our DFT code, r²SCAN single point with density of states (22 atoms, 126 k-points, 700-point k-mesh for the density of states, spin-polarised): 2.9 min on 16 vCPUs (AMD EPYC)."]}}